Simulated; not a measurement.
{"formula": "Zr9S2", "space_group": "I4_1/amd", "property": "surface energy and work function", "of": {"face": "(1 1 0)", "termination": "2 Zr, with 2 Zr at 0.75 Å beneath it as cut"}, "method": {"name": "r²SCAN on a slab", "program": "dft", "known_error": "In our r²SCAN tests, work functions were 0.2 eV too low on average and up to 0.7 (37 faces of 16 crystals), and five elements' mean surface energies within 21% of measurement; compounds' are untested."}, "notes": ["The surface stress is rough: in our test on one face of a metal, it went from 0.8 to 1.9 N/m with the mesh and the thickness.", "The cut isn't flat, but goes round some atoms.", "The cut breaks 39.0 Zr–Zr (3.02 to 3.63 Å) and 9.0 Zr–S (2.66 to 2.77 Å) bonds per nm², for the two new faces together.", "The slab is bare and stoichiometric. A learned potential (PET-OMat) chose its cut and starting positions, from which r²SCAN relaxed it. A reconstruction may have been missed, and no other thickness was tried."], "values": {"surface_energy_J_per_m2": 1.69, "work_function_eV": 3.43, "tensile_surface_stress_averaged_over_directions_N_per_m": 1.2, "outer_atoms_move_out_from_slab_middle_A": {"Zr": -0.31}}, "structure": {"origin_choice": 2, "cell": {"a": 9.814, "c": 19.215}, "sites": [["Zr", "8e", 0, 0.25, 0.0089], ["Zr", "16f", 0.1785, 0, 0], ["Zr", "16h", 0, 0.03, 0.8572], ["Zr", "16h", 0, 0.0782, 0.5702], ["Zr", "16h", 0, 0.1039, 0.3009], ["S", "16g", 0.2721, 0.5221, 0.875]], "relaxed_in": "r²SCAN", "starting_structure": "a measured one from the Crystallography Open Database", "slab": {"atoms": 88, "thickness_A": 13.9, "surface_cell": {"a": 11.85, "b": 11.85, "gamma": 108.3}}}, "ground_state": {"method": "r²SCAN", "program": "dft", "energy_above_hull_meV_per_atom": 0, "magnetic_order": "none"}, "notes_on_the_results": {"notes": ["Another cut of this face gives 1.83 J/m²."]}, "run_times": {"this_property": ["The learned potential PET-OMat, first guess at the structure, which DFT may not use (44 atoms): 11 s on 4 vCPUs (AMD EPYC).", "The learned potential PET-OMat, screening and relaxations of candidate slabs, 4 runs: from 61 s (at most 112 atoms, 1 face) to 5.8 min (at most 183 atoms, 7 faces) on 16 vCPUs (AMD EPYC), summing to 12 min.", "r²SCAN relaxation in a fixed cell, 6 runs (88 atoms, 16 k-points, cell with vacuum): from 4.9 min (6 steps) to 6.9 min (7 steps) on 16 vCPUs (AMD EPYC), summing to 34 min.", "r²SCAN single point, 10 runs: from 77 s (44 atoms, 250 k-points) to 6.6 min (88 atoms, 30 k-points, cell with vacuum) on 16 vCPUs (AMD EPYC), summing to 34 min.", "Together these used 21 vCPU-hours.", "These runs were for 6 cuts of its faces together."]}}